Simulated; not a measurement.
{"fragment": "Ni(NO)", "formula": "NiNO", "face": "Ni₂Al₃(10-11)", "about": "Part of a network of reactions for the thermal atomic layer deposition of Ni2Al3 on itself. The slab was cut from the crystal at rev-vdW-DF2's lattice (a = 4.023, c = 4.895 Å), and is 8.5 Å thick, with its lowest 56% of atoms held and Al outermost. In rev-vdW-DF2 it had the lowest surface energy of 27 endings of 9 low-index faces that aren't polar, each in its smallest cell, at chemical potentials midway between those of the film's equilibria with its two neighbouring solids. In rev-vdW-DF2's tests of this slab with Cl, CO and an adatom, a finer k-mesh than the energies' moved an energy of adsorption by up to 0.01 eV (0.9%), a wider cell (where the site was the same) by 0.01 eV (0.9%), and more held layers by 0.04 eV (2.9%), where the percentages are of those energies' mean size.", "method": "Plane-wave PAW DFT. rev-vdW-DF2 made the structures and vibrations, from starts that learned potentials proposed, and r²SCAN+rVV10, optB88-vdW and RPBE are single points on those structures. optB88-vdW is close kin to rev-vdW-DF2, so their agreement shows little, and RPBE has no dispersion, so it binds large fragments too weakly. A star marks what is adsorbed. Each fragment is alone in its cell on a clean face, where a film that grows is crowded and rough. Energies are electronic, with no zero-point energy unless they say so. The slab is Al60Ni30, with its lowest 50 atoms held, in a cell of 1.21 nm² by 22.5 Å, with a dipole correction. Its k-mesh is 2×2 shifted for structures and 3×3 for energies, which are extrapolated from a Gaussian smearing of 0.2 eV. Each energy had a search for lower electronic states. rev-vdW-DF2's also tested for a magnet, and the other methods have spin only where it found one. Free molecules and solids were relaxed in rev-vdW-DF2 too, in cells and meshes of their own, and each method has one cutoff for them and the slab. Atoms count as bonded within 1.22 times the sum of their covalent radii plus 0.1 Å, and hollows of different stacking aren't told apart. Wavenumbers are with the slab held still, so by the reduced mass the stretch of a bond to one of its atoms is too low, by up to about half where that atom is much the lighter.", "search": "The learned potential PET-MAD relaxed 112 starts, which were made by docking it at random sites. It then tried 64 changes to the lowest. Another learned potential relaxed 144 more starts. DFT relaxed 5 of the proposed structures.", "known_errors": ["Against 9 binding energies of H, O and small molecules on Ru, Rh and Ir, derived from measurements, the mean absolute error was 0.33 eV (29% of the mean size) in rev-vdW-DF2, 0.49 (43%) in r²SCAN+rVV10, 0.33 (29%) in optB88-vdW and 0.29 (25%) in RPBE. In rev-vdW-DF2, all of them were too strong. RPBE's error is mostly that of NH₃ and two alkanes, which it binds too weakly or not at all. In rev-vdW-DF2, 7 differences between them of over 0.2 eV (0.61 on average) were 25% off, and 100% had the right sign. So rev-vdW-DF2 missed our pass mark (0.2 eV and 25%, with differences under 50% off and 85% right in sign). Trends between faces are barely tested. No measured case had a halogen, a precursor or a large ligand, or was on Mo or a compound.", "In all 26 whole reactions that were checked against tabulated enthalpies (of metal halides, carbonyls and RuO₄), all four methods put the way from the gaseous precursor to the film too far uphill, by a mean 1.6 to 1.9 eV a molecule (47% to 57% of the mean size). Their spread doesn't show this error, and how it's shared among the steps is unknown.", "A random 75 early fragments were searched again, about three times as hard and from another seed. In rev-vdW-DF2 that found a state over 0.1 eV lower (3% of a mean formation energy) in 6 of them, by at most 0.8 eV. The larger ones among them had had about 50 to 65 starts on PET-MAD, where later ones have 112."], "first_starts_that_became_something_else_on_PET-MAD": {"NiN* + O*": 47, "Ni* + N* + O*": 4, "Ni* + NO*": 1}, "formation_energy_eV": {"reaction": "Ni(solid) + NH3(g) + H2O(g) → Ni(NO)* + 2.5 H2(g)", "rev-vdW-DF2": 1.04, "r²SCAN+rVV10": 1.35, "optB88-vdW": 0.78, "RPBE": 1.59, "range": "0.81 eV, 68% of their mean size (0.57 eV without RPBE)", "signs": "agree"}, "in_rev-vdW-DF2": {"bonded": "Ni to 4 Al and 1 Ni; N to 3 Al; O to 1 Al", "bonds_to_the_slab_Å": {"Ni1–Al(s)": [2.33, 2.33, 2.43, 2.47], "Ni1–Ni(s)": [2.71], "N2–Al(s)": [1.88, 1.88, 2.05], "O3–Al(s)": [1.85]}, "own_bonds_Å": {"Ni1–O3": 2.0, "N2–O3": 1.56}, "bader_charge_e": -3.63, "bader_charges_e": {"Ni1": -1.21, "N2": -1.54, "O3": -0.88}, "work_function_eV": {"clean": 3.87, "with_it": 4.27}, "d_band_centre_of_the_bonded_atoms_when_clean_eV": -2.17, "largest_move_of_a_slab_atom_Å": 0.52, "poses_and_their_eV_above_it_on_the_structures_mesh": [["Ni to 4 Al and 1 Ni; N to 3 Al; O to 1 Al", 0.0], ["Ni to 4 Al and 1 Ni; N to 4 Al; O to 1 Al", 0.09], ["Ni to 4 Al; N to 3 Al; O to 1 Al", 0.26]], "structure_Å": "Ni1 0.00 0.00 1.29; N2 -1.15 2.83 0.83; O3 -1.22 1.53 1.69; Ni(s) -0.16 -0.24 -1.40; Al(s) 1.32 1.25 -0.17; Al(s) -1.10 -1.90 0.16; Al(s) -1.74 1.06 -0.03; Al(s) 1.59 -1.36 0.28; Al(s) -2.66 3.61 0.04; Al(s) 0.11 3.94 -0.01"}, "doubts": ["Some of these results are doubtful; see the notes after them."], "notes_on_the_results": {"doubts": ["It has a ligand that touches its Ni only by another atom than the usual N, which is 3.09 Å away.", "In DFT 2 of its 5 starts didn't stay whole, and the lowest of those became NiO* + N*, so this minimum may be a high and short-lived one, whose energy is no guide to how strongly the face binds it."]}, "run_times": ["a search for a fragment's poses with the learned potential PET-MAD (93 atoms): 645 s on 16 vCPUs (AMD EPYC).", "relaxations with a learned potential, and not DFT (93 atoms): 25 s on one shared H100.", "rev-vdW-DF2 relaxation of a slab, 6 runs (90 to 93 atoms): 31 to 310 s each on 16 vCPUs (AMD EPYC, Intel Xeon).", "rev-vdW-DF2 single point on a slab, with a search for lower electronic states, 4 runs (90 to 93 atoms): 27 to 474 s each on 16 vCPUs (AMD EPYC, Intel Xeon).", "r²SCAN+rVV10 single point on a slab, with a search for lower electronic states, 2 runs (90 to 93 atoms): 115 to 131 s each on 16 vCPUs (AMD EPYC).", "optB88-vdW single point on a slab, with a search for lower electronic states, 2 runs (90 to 93 atoms): 38 to 41 s each on 16 vCPUs (AMD EPYC).", "RPBE single point on a slab, with a search for lower electronic states, 2 runs (90 to 93 atoms): 39 to 119 s each on 16 vCPUs (AMD EPYC, Intel Xeon).", "rev-vdW-DF2 force constants of an adsorbate by finite differences in the DFT code (93 atoms): 192 s on 16 vCPUs (AMD EPYC)."]}